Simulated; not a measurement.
{"formula": "Li3CaCrN3", "space_group": "R-3", "property": "magnetic ordering temperature, exchange couplings and magnons", "method": {"name": "r²SCAN fit to collinear orders' energies, with a classical Monte Carlo", "program": "The DFT code and UppASD 6.0.2", "known_error": "On insulators in our tests, it came within a quarter of the measured ordering temperature for 8 of 17, and was mostly too high."}, "notes": ["The Curie–Weiss temperature is much rougher than an ordering temperature, and can have the wrong sign where couplings compete.", "A coupling's neighbours are the number of such pairs that an atom of its first site has, on average.", "With the same couplings, quantum spins S would have mean-field and Curie–Weiss temperatures (S + 1)/S times as large as these classical ones.", "For Cr, Mn, Fe and Ni, r²SCAN's couplings are about 1.2 to 2.2 times too strong (judging by Alaei et al., arXiv:2504.15764). Classical spins order too low, which partly hides that in the temperature.", "The remaining notes are on the crystal's structure and ground state.", "r²SCAN can choose the wrong magnetic order, or give one to a crystal that really has none.", "r²SCAN puts the magnetic metals Cr, Fe and Co too low in energy beside many of their compounds, so this crystal's energy above the hull may be too high."], "caution": "Some of these results are doubtful; see the notes after them.", "structure": {"cell": {"a": 5.696, "c": 18.429}, "sites": [["Li", "18f", 0.0234, 0.3917, 0.3707], ["Ca", "6c", 0, 0, 0.1623], ["Cr", "6c", 0, 0, 0.4383], ["N", "18f", 0.0055, 0.3012, 0.5872]], "relaxed_in": "r²SCAN", "starting_structure": "a calculated one from the Open Quantum Materials Database"}, "values": {"neel_temperature_K": null, "mean_field_temperature_K": null, "curie_weiss_temperature_K": 661, "model_keeps_the_order": true, "magnon_bandwidth_meV": null, "mean_spins_with_what_they_induce_μB": {"Cr": 1.0}, "chief_couplings": [{"pair": "Cr–Cr", "distance_Å": 2.27, "neighbours": 1, "spins": "parallel", "J_meV": 170.5}, {"pair": "Cr–Cr", "distance_Å": 5.08, "neighbours": 3, "spins": "opposed", "J_meV": 1.4}, {"pair": "Cr–Cr", "distance_Å": 5.7, "neighbours": 6, "spins": "parallel", "J_meV": -0.6}, {"pair": "Cr–Cr", "distance_Å": 6.13, "neighbours": 3, "spins": "parallel", "J_meV": 1.8}, {"pair": "Cr–Cr", "distance_Å": 6.97, "neighbours": 6, "spins": "opposed", "J_meV": -1.0}]}, "ground_state": {"method": "r²SCAN", "program": "dft", "energy_above_hull_meV_per_atom": 1, "magnetic_order": "antiferromagnetic"}, "notes_on_the_results": {"notes": ["Those differ slightly, which adds to the error of any difference between the runs, and can by itself fail a check.", "The couplings are from the energies of collinear orders, with the relaxed crystal held. 12 runs were made, in cells of up to 32 atoms, of which 1 is left out, for moments that changed their sizes or directions. The k-meshes have 50 to 100 points.", "They are fitted to E = −Σ J e·e over pairs of unit vectors, so a positive J favours parallel spins. There are 5 couplings, out to 7.0 Å, which take in those of longer bonds. The fit has no separate term for one bond within that reach, at 6.13 Å, so its coupling is either missing or taken in by others. The fit misses the energies by 0.09 meV per spin, where those energies span 180 meV per spin.", "All of one atom's couplings add up to: Cr +174 meV. In such a sum each counts as positive where it favours this order. In the model, parallel spins lie 1.7 meV per spin above this order, with the structure held.", "In the model this order is stable against every small turn, so no spiral, canting or other order lies lower.", "In a classical Monte Carlo (UppASD) it is disordered even at a twenty-fifth of the 674 K of mean field, so no ordering temperature or magnons are given. Its couplings of over a twentieth of the strongest join the spins only into small groups.", "The remaining notes are on the crystal's structure and ground state.", "Without a U, the gap in r²SCAN of a compound with moments on an open d shell can be several times too narrow."]}, "run_times": {"this_property": ["r²SCAN single point, 9 runs (32 atoms, spin-polarised): from 10 s to 43 s (both of those: 60 k-points) on 16 vCPUs, summing to 3.4 min.", "r²SCAN single point (16 atoms, 100 k-points, spin-polarised): 18 s on 4 vCPUs (Intel Xeon).", "r²SCAN single point (16 atoms, 100 k-points, spin-polarised): 75 s on 4 vCPUs (Intel Xeon).", "r²SCAN single point (32 atoms, 50 k-points, spin-polarised): 44 s on 16 vCPUs (Intel Xeon).", "UppASD, classical Heisenberg Monte Carlo temperature scan with the model's ground state and spin waves (4 spins and 38 couplings per cell, supercells of some thousands of spins): 5 s on 16 vCPUs (AMD EPYC).", "Together these used 74 vCPU-minutes."]}}